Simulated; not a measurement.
{"formula": "Ba4GaGe3", "space_group": "Pmm2", "property": "plasma frequency and Fermi velocity", "method": {"name": "r²SCAN", "program": "The DFT code and BoltzTraP2 26.3.1", "known_error": "In our tests on 28 metals, its plasma frequencies missed the measured ones by 13% in the median and were mostly too high, most of all in the magnets Fe and FeSn, at 1.7 and 2.6 times the measured."}, "notes": ["BoltzTraP2 interpolated the bands from 360 irreducible k-points. The sums over the Fermi surface are at 300 K, without spin–orbit coupling. The plasma frequency is Drude's, unscreened. All electrons are taken to have one mean free path λ, which isn't calculated. Correlations that make electrons heavier are left out.", "These are the figures of the magnetic order that is given, and can change much with that order."], "caution": "The crystal's structure or ground state is in some doubt; see the notes after the results.", "structure": {"cell": {"a": 4.342, "b": 5.049, "c": 12.304}, "sites": [["Ba", "1a", 0, 0, 0], ["Ba", "1b", 0, 0.5, 0.4893], ["Ba", "1c", 0.5, 0, 0.2679], ["Ba", "1d", 0.5, 0.5, 0.7711], ["Ga", "1a", 0, 0, 0.6917], ["Ge", "1b", 0, 0.5, 0.1958], ["Ge", "1c", 0.5, 0, 0.5674], ["Ge", "1d", 0.5, 0.5, 0.071]], "relaxed_in": "r²SCAN", "starting_structure": "a calculated one from the Alexandria database"}, "values": {"plasma_frequency_eV": 1.85, "rms_fermi_velocity_1e5_m_per_s": 3.68, "resistivity_times_mean_free_path_1e-16_ohm_m2": 61.1, "lowest_plasma_frequency_eV": 0.49, "highest_plasma_frequency_eV": 2.54, "resistivity_times_mean_free_path_along_best_axis_1e-16_ohm_m2": 36.5, "resistivity_times_mean_free_path_along_worst_axis_1e-16_ohm_m2": 358, "spin_polarisation_of_current_percent": 3}, "ground_state": {"method": "r²SCAN", "program": "dft", "energy_above_hull_meV_per_atom": 21, "magnetic_order": "ferromagnetic", "kind_of_order_is_decided_in_this_method": false}, "notes_on_the_results": {"notes": ["The plasma frequency is 2.54 eV along a, 1.91 along b and 0.49 along c, with a root mean square of 1.85.", "The resistivity times λ is 36.5 × 10⁻¹⁶ Ω m² along a, 52.7 along b and 358 along c, with a harmonic mean of 61.1.", "The mean plasma frequency is 1.33 eV for the majority spin and 1.29 eV for the minority spin, which add in squares. In these sums the two spins have 0.11 and 0.22 states per eV and atom, with root-mean-square velocities of 4.65 and 3.12 × 10⁵ m/s. With one relaxation time, the current's spin polarisation is 3%, in favour of the majority spin.", "The remaining notes are on the crystal's structure and ground state.", "The magnetic order is undecided, since no order with opposed spins was tried. DFT often gives a metal weak moments that the real one lacks, so this one's may not be real."]}, "run_times": {"this_property": ["r²SCAN single point with band energies, 3 runs (8 atoms, 336 k-points, spin-polarised): from 31 s (bands at 64 k-points) to 54 s (bands at 320 k-points) on 16 vCPUs (AMD EPYC), summing to 2.1 min.", "BoltzTraP2, band interpolation and Boltzmann transport, 3 runs (8 atoms): from 3 s (9 bands, 64 irreducible k-points) to 5 s (10 bands, 360 irreducible k-points) on 4 vCPUs (AMD EPYC), summing to 11 s.", "r²SCAN single point with band energies, 2 runs (8 atoms, 336 k-points, spin-polarised): 48 s (bands at 320 k-points) and 51 s (bands at 360 k-points) on 16 vCPUs (AMD EPYC).", "Together these used 60 vCPU-minutes."]}}